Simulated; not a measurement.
{"formula": "Y2RhZn", "space_group": "P4/mmm", "property": "electric field gradients and quadrupole couplings", "method": {"name": "r²SCAN", "program": "dft", "known_error": "These runs use's own PAW data, which differ from the ground state's."}, "notes": ["The gradients are for atoms at rest. Vzz is the tensor's principal value of largest size. A coupling is the size of eQVzz/h, for the isotope's tabulated quadrupole moment Q (Stone, IAEA, INDC(NDS)-0833, 2021)."], "caution": "Some of these results are doubtful; see the notes after them.", "values": {"sites": {"Y": {"Vzz_1e21_V_per_m2": -0.42, "asymmetry": 0.0}, "Rh": {"Vzz_1e21_V_per_m2": -1.59, "asymmetry": 0.0}, "Zn": {"Vzz_1e21_V_per_m2": 1.45, "asymmetry": 0.0, "Vzz_axis": "along c", "isotope": "67Zn", "quadrupole_coupling_size_MHz": 4.28, "highest_NQR_line_MHz": 1.28}}}, "structure": {"cell": {"a": 3.483, "c": 7.018}, "sites": [["Y", "2g", 0, 0, 0.2375], ["Rh", "1c", 0.5, 0.5, 0], ["Zn", "1d", 0.5, 0.5, 0.5]], "relaxed_in": "r²SCAN", "starting_structure": "a calculated one from the Alexandria database"}, "ground_state": {"method": "r²SCAN", "program": "dft", "energy_above_hull_meV_per_atom": 20, "magnetic_order": "none"}, "notes_on_the_results": {"notes": ["At Y and Rh, a coarser mesh of k-points may change the gradient by up to a quarter, or by 0.04 × 10²¹ V/m² where it is small.", "The remaining notes are on the crystal's structure and ground state.", "The crystal's relaxation began in space group Pmmm with 4 atoms in the primitive cell, and ended within 0.03 Å of the higher symmetry of space group P4/mmm.", "Another structure of this formula, one from Alexandria in space group P2_1/m, lies 11 meV per atom below the crystal."]}, "run_times": {"this_property": ["r²SCAN single point with electric field gradients (4 atoms, 11,638 k-points): 3.1 min on 4 vCPUs (Intel Xeon).", "r²SCAN single point with electric field gradients on a coarser k-mesh as a check (4 atoms, 4,624 k-points): 51 s on 4 vCPUs (Intel Xeon).", "Together these used 16 vCPU-minutes."]}}